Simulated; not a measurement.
{"formula": "Ba5TaN4F2", "space_group": "Amm2", "property": "effective masses", "method": {"name": "r²SCAN without spin–orbit coupling or phonons, as the bare bands' conductivity masses, averaged over each edge's carriers at 300 K", "program": "The DFT code and BoltzTraP2 26.3.1", "known_error": "We have no test on magnets or on bands as narrow as its holes', whose masses depend strongly on the functional, and whose real carriers often hop as small polarons."}, "notes": ["A carrier's mass is the harmonic mean over directions.", "The distance to the next band is the least at one k-point, among the states within 0.1 eV of the edge.", "The masses are averaged over magnetic domains.", "The moments are held in their order, which a real crystal may have lost at 300 K. Another order, even of nearly the same energy, can halve or double a heavy mass.", "The remaining notes are on the crystal's structure and ground state.", "r²SCAN can choose the wrong magnetic order, or give one to a crystal that really has none."], "values": {"electron_mass_mₑ": 1.4, "electron_masses_by_direction_mₑ": {"along c": 1.1, "along b": 1.3, "along a": 2.4}, "electron_density_of_states_mass_mₑ": 2.5, "effective_density_of_conduction_states_at_300_K_per_cm3": 9.8e+19, "distance_to_the_next_conduction_band_of_its_spin_eV": 0.01, "hole_mass_mₑ": 3.7, "hole_masses_by_direction_mₑ": {"along b": 1.7, "along c": 5.1, "along a": 42}, "hole_density_of_states_mass_mₑ": 6.4, "effective_density_of_valence_states_at_300_K_per_cm3": 4.1e+20, "distance_to_the_next_valence_band_of_its_spin_eV": 1.44}, "structure": {"cell": {"a": 7.868, "b": 10.44, "c": 6.377}, "sites": [["Ba", "2a", 0, 0, 0], ["Ba", "8f", 0.2746, 0.1765, 0.4835], ["Ta", "2b", 0.5, 0, 0.9932], ["N", "4c", 0.2984, 0, 0.1743], ["N", "4e", 0.5, 0.1542, 0.8146], ["F", "4d", 0, 0.2359, 0.7625]], "relaxed_in": "r²SCAN", "starting_structure": "a calculated one from the Alexandria database"}, "ground_state": {"method": "r²SCAN", "program": "dft", "energy_above_hull_meV_per_atom": 57, "magnetic_order": "antiferromagnetic"}, "notes_on_the_results": {"notes": ["The magnetic cell is twice as large as the crystal's primitive cell. That folds the bands, so the next band can be the same one, brought from another wavevector.", "The remaining notes are on the crystal's structure and ground state.", "Each spin is spread over several atoms or lies between them. The spin density's absolute value adds up to 0.88 μB per formula unit, and the moments within atomic spheres, without their signs, to 0.13. The state that counts as parallel spins has a net moment of 1.00 μB per formula unit."]}, "run_times": {"this_property": ["r²SCAN single point with band energies, 2 runs (24 atoms, 72 k-points, spin-polarised): 2.9 min (bands at 1 k-point) and 7.9 min (bands at 37 k-points) on 4 vCPUs (Intel Xeon).", "r²SCAN single point with band energies, 5 runs (24 atoms, 72 k-points, spin-polarised): from 3.6 min (bands at 86 k-points) to 7.2 min (bands at 261 k-points) on 16 vCPUs (Intel Xeon), summing to 25 min.", "BoltzTraP2, band interpolation and Boltzmann transport (24 atoms, 8 bands, 607 irreducible k-points): 19 s on 4 vCPUs (AMD EPYC).", "Together these used 7.5 vCPU-hours."]}}